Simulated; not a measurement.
{"formula": "Al2O3", "space_group": "Pbcn", "property": "point defect", "of": {"defect": "O vacancy", "site": ["O", "4c", 0, 0.9501, 0.25]}, "method": {"name": "r²SCAN supercell at one k-point, searched from several starting structures in PBEsol, corrected for its size, and set against HSE06's band edges", "program": "VASP 6.6.1, with our DFT code for the band edges and the permittivity, and pydefect 0.10.1 for the correction", "known_error": "Seven anion vacancies' levels were 0.6 eV from measured ones on average; formation energies were 0.5 eV off for Schottky and Frenkel pairs, nearly all in halides, and a like calculation of neutral oxygen vacancies was 0.8 eV off."}, "notes": ["The remaining notes are on the crystal's structure and ground state.", "The gap in r²SCAN is typically 20 to 30% too narrow, by our tests."], "caution": "Some of these results are doubtful; see the notes after them.", "structure": {"cell": {"a": 7.018, "b": 4.798, "c": 4.939}, "sites": [["Al", "8d", 0.1093, 0.2479, 0.031], ["O", "4c", 0, 0.9501, 0.25], ["O", "8d", 0.1541, 0.393, 0.3981]], "relaxed_in": "r²SCAN", "starting_structure": "a calculated one from the Materials Project"}, "values": {"host_band_gap_eV": 7.49, "stable_charges": [2, 1, 0], "further_charges_may_be_stable": true, "transition_levels": [{"charges": "+2/+1", "above_valence_band_eV": 4.13, "below_conduction_band_eV": 3.36}, {"charges": "+1/0", "above_valence_band_eV": 4.41, "below_conduction_band_eV": 3.08}], "formation_energy_with_fermi_level_at_valence_band_top_eV": {"+2": -6.68, "+1": -2.55, "0": 1.86}, "formation_energy_with_fermi_level_in_mid_gap_eV": 0.81, "growth_for_these_energies": {"favours_the_defect": "most", "chemical_potentials_from_elements_at_0_K_eV": {"O": -5.34}, "in_equilibrium_with": ["elemental Al"]}, "opposite_growth": {"chemical_potentials_from_elements_at_0_K_eV": {"O": -1.1}, "in_equilibrium_with": ["O₂ gas at 1000 K and 1 bar"], "adds_to_formation_energy_eV": 4.25}, "unpaired_electrons": {"+2": 0, "+1": 1, "0": 0}, "capture_of_a_carrier": {"charge_before": 1, "captures": "hole", "zero_phonon_line_eV": 4.13, "relaxation_energy_eV": 1.84, "mean_phonon_energy_meV": 69, "huang_rhys_factor": 26.8, "classical_barrier_to_nonradiative_capture_eV": 0.71, "emission_peak_if_radiative_eV": 2.29, "emission_width_at_300_K_eV": 0.9}}, "ground_state": {"method": "r²SCAN", "program": "our DFT code", "energy_above_hull_meV_per_atom": 101, "magnetic_order": "none"}, "notes_on_the_results": {"notes": ["Charges from +2 to 0 were calculated, in a supercell of 80 atoms whose images lie 9.6 Å apart. There, at one mean-value k-point, away from Γ, VASP relaxed seven defect structures with PBEsol, and then, with r²SCAN, the best at each charge that the defect held. A relaxation stops, often at its first step in the second functional, once it is predicted to gain under 4 meV more in the first or 8 meV in the second, and that gain is counted. One that runs out of steps may have up to 50 meV left. The size correction (after Kumagai and Oba) uses a static permittivity of 9.9 to 13.8 by axis. Of two sites it is on the one that is lowest at a charge of +2, by 0.59 eV in PBEsol. Its other charges were started only there, and on another site its levels may differ.", "Aligned by the mean electrostatic potential, HSE06's valence-band top lies 0.89 eV below r²SCAN's, and its conduction-band bottom 0.02 eV above r²SCAN's, whose gap is 6.57 eV with the supercell's settings. Unless it is said below, a deep level stays put while those edges move, so its depth changes by that edge's shift.", "At a charge of +2, its 4 nearest Al (at first 1.85 to 1.95 Å away) move about 0.2 Å outwards. At a charge of +1, with one unpaired electron, its 4 nearest Al (at first 1.85 to 1.95 Å away) move about 0.1 Å outwards. At a charge of 0, its 4 nearest Al (at first 1.85 to 1.95 Å away) move about 0.05 Å inwards.", "At a charge of +1 the defect can capture a hole from the valence-band top, which frees 4.13 eV. The atoms then move, by 2.2 amu^½ Å in mass-weighted distance, and give 1.84 eV to phonons, so the emission peaks at 2.29 eV. Of that relaxation, 0.56 eV is the correction for the cell's size, mostly for the ions' polarisation beyond it. The motion and its forces are only those within the cell. By the forces that set off that motion, the phonons' mean energy is 69 meV, and so the Huang–Rhys factor is 27. That makes the band 0.84 eV wide at half its height in the cold, and 0.90 eV at 300 K. The two states' parabolas cross 0.71 eV up, which is the classical barrier to capture without light. Any error in HSE06's gap passes into these energies. Stiff modes rule the phonons' mean energy, so the Huang–Rhys factor is a lower bound. The hole is taken from its band's edge, though by this method it first traps itself in this crystal, by 1.03 eV, which would lower the zero-phonon line by as much. In our tests in GaN, this method's emission peaks were 0.15 to 0.9 eV too low.", "No run was made at a negative charge, since the search stops where PBEsol shows no level of the defect's own for more electrons, so such a state isn't ruled out.", "O₂ is taken as no richer than at 1000 K and 1 bar, and all else is at 0 K. With the Fermi level less than 3.34 eV above the valence-band top its energy is below zero, so it would form until it had pushed the Fermi level back.", "HSE06 often makes so wide a gap too narrow, by a few tenths of an eV or, in the widest, by over 2 eV, so levels may lie further from one edge or both than is given, and one just inside the true gap may be missed. The edges' error also passes into the formation energies of charged states, and of those with a shallow or localised carrier.", "The remaining notes are on the crystal's structure and ground state.", "The crystal lies 101 meV per atom above another structure of this formula, a measured one (COD 2300448) in space group R-3c."]}, "run_times": {"this_property": ["Our DFT code, r²SCAN single point (20 atoms, 72 k-points): 9 s on 4 vCPUs (Intel Xeon Platinum 8375C).", "Our DFT code, HSE06 single point (20 atoms, 32 k-points): 9 s on 16 vCPUs (AMD EPYC).", "Our DFT code, r²SCAN single point with band energies (20 atoms, 96 k-points, bands at 4 k-points): 6 s on 16 vCPUs (AMD EPYC).", "Our DFT code, r²SCAN DFPT Γ-point phonons, permittivity and Born charges with their ground state (20 atoms, 72 k-points, further k-points of its own for the field's response): 20 s on 16 vCPUs (AMD EPYC).", "pydefect, finite-size charge corrections, 9 runs: 2 to 3 s each on 4 vCPUs (AMD EPYC), summing to 24 s.", "Its runs, timed or not, include those on the perfect crystal, and any on an element, but not those behind its hull of competing phases."]}}